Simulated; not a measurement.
{"material": "amorphous Hf₀.₈Al₀.₂O₁.₁₆N₀.₅ on GaN", "family": "amorphous insulators on GaN and silicon carbide", "design": {"channel": "GaN", "host": "Hf", "guest": "Al", "share": 0.2, "nitrogen": 0.3}, "what": "one periodic stack of amorphous Hf₀.₈Al₀.₂O₁.₁₆N₀.₅ and GaN(0001), with two interfaces", "formula": "Al8Ga120Hf32H18N142O52", "method": "Quenched from the melt with the learned potential PET-MAD, and partly relaxed in r²SCAN with the channel's inner planes held. The barriers use this stack's line-up, HSE06 edges for the channel, and dielectric-dependent PBE0 edges for the vibrating glass. The channel is two mirrored halves, whose backs are capped with hydrogen and face each other across a gap.", "check_against_measurements": {"summary": "Barriers for holes were compared with 18 photoemission values from three groups, mostly of simple oxides on GaN. A change of insulator within one group's values was 0.63 eV off, against 1.03 eV for predicting no change, but among the metal oxides alone it was hardly better than predicting no change. Barriers for electrons failed the same check (1.6 eV off, no better than no change), and oxynitrides, the interface's own dipole and the other properties are unchecked.", "properties": {"barrier for holes": {"bar": "missed, with an error in a change of 0.63 eV, where 0.5 was allowed and predicting no change gives 1.03", "least_change_taken_as_resolved": "0.65 eV"}}, "failed": {"barrier for electrons": "an error in a change of 1.63 eV, against a bar of 0.50 and 1.60 for predicting no change"}}, "known_limit": "Against 12 measured cases on GaN and SiC, ten of this method's conduction edges were within about 0.8 eV, as often high as low. MgO's was about 3 eV too low, and that of an oxide of Al and Ti 1.5 eV too high. So a change in the barrier for electrons between insulators was no better than predicting none.", "caveats": ["By our own rule, a cell is partly crystallised if its cations' strongest Bragg peak is over half a perfect crystal's. Glassy ones have 0.15 to 0.4 of it, and some lie between.", "The hybrid's gaps of these glasses can miss those of real films by about 2 eV either way. Silica's is 9.9 eV against a measured 8.9 (Afanas'ev and Stesmans, 2000), and MgO's barriers on GaN are 2.3 eV for holes and 0.1 for electrons, against a measured 1.2 and 2.8 (Supardan and colleagues, 2019)."], "against_photoemission": "This very pair wasn't compared. In the check's HfO₂ on GaN, the barrier for holes is 0.31 eV above the median of 2 series of measurements (whose values span 1.3 eV). Nitrogen moves the valence edge, and this design may miss by another amount.", "quench_ps": 13.8, "partly_crystallised": false, "strongest_bragg_peak_of_the_cations": 0.195, "barriers_ev": {"electrons": 1.146, "holes": 0.026}, "r2scan_gap_at_one_k_point_ev": 2.032, "largest_force_left_ev_angstrom": 0.137, "structure_from_learned_potential": {"lattice_angstrom": [[9.567, 5.524, 0.0], [-9.567, 5.524, 0.0], [0.0, 0.0, 44.347]], "sites_fractional": [["Ga", 0.0002, 0.4962, 0.6318], ["Ga", 0.1578, 0.8283, 0.6308], ["Ga", 0.9982, 0.9989, 0.6333], ["Ga", 0.1691, 0.3312, 0.6354], ["Ga", 0.3371, 0.6629, 0.6278], ["Ga", 0.332, 0.1598, 0.6336], ["Ga", 0.4963, 0.4944, 0.6358], ["Ga", 0.67, 0.8324, 0.6308], ["Ga", 0.4935, 0.9929, 0.6328], ["Ga", 0.6669, 0.3338, 0.6341], ["Ga", 0.8263, 0.6592, 0.629], ["Ga", 0.8336, 0.164, 0.6333], ["N", 0.1661, 0.664, 0.6184], ["N", 0.3288, 0.9942, 0.6182], ["N", 0.1679, 0.1651, 0.6194], ["N", 0.3322, 0.4922, 0.6177], ["N", 0.5016, 0.8334, 0.617], ["N", 0.4993, 0.3274, 0.6193], ["N", 0.659, 0.6603, 0.6176], ["N", 0.8344, 0.0015, 0.6176], ["N", 0.6639, 0.1634, 0.6208], ["N", 0.8338, 0.494, 0.6176], ["N", 0.9934, 0.8305, 0.617], ["N", 0.0015, 0.3299, 0.6188], ["Ga", 0.166, 0.6663, 0.5736], ["Ga", 0.3331, 0.0001, 0.574], ["Ga", 0.1671, 0.1669, 0.5749], ["Ga", 0.3334, 0.4971, 0.574], ["Ga", 0.501, 0.8343, 0.5733], ["Ga", 0.5, 0.3328, 0.5749], ["Ga", 0.6643, 0.6652, 0.5738], ["Ga", 0.834, 0.0007, 0.5739], ["Ga", 0.6666, 0.1666, 0.575], ["Ga", 0.8332, 0.4985, 0.5736], ["Ga", 0.9991, 0.8338, 0.5734], ["Ga", 0.0009, 0.3325, 0.5745], ["N", 0.0, 0.5, 0.5597], ["N", 0.1667, 0.8333, 0.5597], ["N", 0.0, 0.0, 0.5597], ["N", 0.1667, 0.3333, 0.5597], ["N", 0.3333, 0.6667, 0.5597], ["N", 0.3333, 0.1667, 0.5597], ["N", 0.5, 0.5, 0.5597], ["N", 0.6667, 0.8333, 0.5597], ["N", 0.5, 0.0, 0.5597], ["N", 0.6667, 0.3333, 0.5597], ["N", 0.8333, 0.6667, 0.5597], ["N", 0.8333, 0.1667, 0.5597], ["Ga", 0.0, 0.5, 0.5156], ["Ga", 0.1667, 0.8333, 0.5156], ["Ga", 0.0, 0.0, 0.5156], ["Ga", 0.1667, 0.3333, 0.5156], ["Ga", 0.3333, 0.6667, 0.5156], ["Ga", 0.3333, 0.1667, 0.5156], ["Ga", 0.5, 0.5, 0.5156], ["Ga", 0.6667, 0.8333, 0.5156], ["Ga", 0.5, 0.0, 0.5156], ["Ga", 0.6667, 0.3333, 0.5156], ["Ga", 0.8333, 0.6667, 0.5156], ["Ga", 0.8333, 0.1667, 0.5156], ["N", 0.1667, 0.6667, 0.5011], ["N", 0.3333, 1.0, 0.5011], ["N", 0.1667, 0.1667, 0.5011], ["N", 0.3333, 0.5, 0.5011], ["N", 0.5, 0.8333, 0.5011], ["N", 0.5, 0.3333, 0.5011], ["N", 0.6667, 0.6667, 0.5011], ["N", 0.8333, 1.0, 0.5011], ["N", 0.6667, 0.1667, 0.5011], ["N", 0.8333, 0.5, 0.5011], ["N", 0.0, 0.8333, 0.5011], ["N", 1.0, 0.3333, 0.5011], ["Ga", 0.1667, 0.6667, 0.457], ["Ga", 0.3333, 1.0, 0.457], ["Ga", 0.1667, 0.1667, 0.457], ["Ga", 0.3333, 0.5, 0.457], ["Ga", 0.5, 0.8333, 0.457], ["Ga", 0.5, 0.3333, 0.457], ["Ga", 0.6667, 0.6667, 0.457], ["Ga", 0.8333, 1.0, 0.457], ["Ga", 0.6667, 0.1667, 0.457], ["Ga", 0.8333, 0.5, 0.457], ["Ga", 0.0, 0.8333, 0.457], ["Ga", 1.0, 0.3333, 0.457], ["N", 0.0, 0.5, 0.4426], ["N", 0.1667, 0.8333, 0.4426], ["N", 0.0, 0.0, 0.4426], ["N", 0.1667, 0.3333, 0.4426], ["N", 0.3333, 0.6667, 0.4426], ["N", 0.3333, 0.1667, 0.4426], ["N", 0.5, 0.5, 0.4426], ["N", 0.6667, 0.8333, 0.4426], ["N", 0.5, 0.0, 0.4426], ["N", 0.6667, 0.3333, 0.4426], ["N", 0.8333, 0.6667, 0.4426], ["N", 0.8333, 0.1667, 0.4426], ["Ga", 0.0, 0.5, 0.3984], ["Ga", 0.1667, 0.8333, 0.3984], ["Ga", 0.0, 0.0, 0.3984], ["Ga", 0.1667, 0.3333, 0.3984], ["Ga", 0.3333, 0.6667, 0.3984], ["Ga", 0.3333, 0.1667, 0.3984], ["Ga", 0.5, 0.5, 0.3984], ["Ga", 0.6667, 0.8333, 0.3984], ["Ga", 0.5, 0.0, 0.3984], ["Ga", 0.6667, 0.3333, 0.3984], ["Ga", 0.8333, 0.6667, 0.3984], ["Ga", 0.8333, 0.1667, 0.3984], ["N", 0.1667, 0.6667, 0.384], ["N", 0.3333, 1.0, 0.384], ["N", 0.1667, 0.1667, 0.384], ["N", 0.3333, 0.5, 0.384], ["N", 0.5, 0.8333, 0.384], ["N", 0.5, 0.3333, 0.384], ["N", 0.6667, 0.6667, 0.384], ["N", 0.8333, 1.0, 0.384], ["N", 0.6667, 0.1667, 0.384], ["N", 0.8333, 0.5, 0.384], ["N", 0.0, 0.8333, 0.384], ["N", 1.0, 0.3333, 0.384], ["H", 0.3333, 1.0, 0.361], ["H", 0.1667, 0.1667, 0.361], ["H", 0.3333, 0.5, 0.361], ["H", 0.5, 0.8333, 0.361], ["H", 0.6667, 0.6667, 0.361], ["H", 0.6667, 0.1667, 0.361], ["H", 0.8333, 0.5, 0.361], ["H", 0.0, 0.8333, 0.361], ["H", 1.0, 0.3333, 0.361], ["Ga", 0.999, 0.505, 0.0016], ["Ga", 0.1661, 0.8413, 0.9983], ["Ga", 0.9987, 0.0053, 0.0028], ["Ga", 0.1675, 0.339, 0.9989], ["Ga", 0.3298, 0.6662, 0.0023], ["Ga", 0.334, 0.1754, 0.0016], ["Ga", 0.5018, 0.5054, 0.9987], ["Ga", 0.6707, 0.8386, 0.9985], ["Ga", 0.5005, 0.0029, 0.9999], ["Ga", 0.6685, 0.332, 0.0], ["Ga", 0.8321, 0.6706, 0.0026], ["Ga", 0.8336, 0.168, 0.9998], ["N", 0.1651, 0.6733, 0.0142], ["N", 0.3341, 0.0064, 0.0143], ["N", 0.1669, 0.1735, 0.0146], ["N", 0.3336, 0.5014, 0.0148], ["N", 0.4993, 0.8341, 0.0141], ["N", 0.5048, 0.3389, 0.0139], ["N", 0.6656, 0.6704, 0.0142], ["N", 0.8314, 0.0039, 0.0159], ["N", 0.6676, 0.1671, 0.0145], ["N", 0.8317, 0.5023, 0.015], ["N", 0.9993, 0.8367, 0.0153], ["N", 0.0001, 0.3371, 0.0136], ["Ga", 0.1666, 0.6682, 0.0586], ["Ga", 0.3335, 0.0005, 0.0584], ["Ga", 0.167, 0.168, 0.0589], ["Ga", 0.3335, 0.4997, 0.0586], ["Ga", 0.5007, 0.8338, 0.0583], ["Ga", 0.5013, 0.3346, 0.0583], ["Ga", 0.6658, 0.6673, 0.0584], ["Ga", 0.8323, 0.0001, 0.0591], ["Ga", 0.6669, 0.1665, 0.0585], ["Ga", 0.8329, 0.4999, 0.059], ["Ga", 0.0006, 0.8337, 0.059], ["Ga", 0.0002, 0.3332, 0.0583], ["N", 0.0, 0.5, 0.073], ["N", 0.1667, 0.8333, 0.073], ["N", 0.0, 0.0, 0.073], ["N", 0.1667, 0.3333, 0.073], ["N", 0.3333, 0.6667, 0.073], ["N", 0.3333, 0.1667, 0.073], ["N", 0.5, 0.5, 0.073], ["N", 0.6667, 0.8333, 0.073], ["N", 0.5, 0.0, 0.073], ["N", 0.6667, 0.3333, 0.073], ["N", 0.8333, 0.6667, 0.073], ["N", 0.8333, 0.1667, 0.073], ["Ga", 0.0, 0.5, 0.1171], ["Ga", 0.1667, 0.8333, 0.1171], ["Ga", 0.0, 0.0, 0.1171], ["Ga", 0.1667, 0.3333, 0.1171], ["Ga", 0.3333, 0.6667, 0.1171], ["Ga", 0.3333, 0.1667, 0.1171], ["Ga", 0.5, 0.5, 0.1171], ["Ga", 0.6667, 0.8333, 0.1171], ["Ga", 0.5, 0.0, 0.1171], ["Ga", 0.6667, 0.3333, 0.1171], ["Ga", 0.8333, 0.6667, 0.1171], ["Ga", 0.8333, 0.1667, 0.1171], ["N", 0.1667, 0.6667, 0.1316], ["N", 0.3333, 1.0, 0.1316], ["N", 0.1667, 0.1667, 0.1316], ["N", 0.3333, 0.5, 0.1316], ["N", 0.5, 0.8333, 0.1316], ["N", 0.5, 0.3333, 0.1316], ["N", 0.6667, 0.6667, 0.1316], ["N", 0.8333, 1.0, 0.1316], ["N", 0.6667, 0.1667, 0.1316], ["N", 0.8333, 0.5, 0.1316], ["N", 0.0, 0.8333, 0.1316], ["N", 1.0, 0.3333, 0.1316], ["Ga", 0.1667, 0.6667, 0.1757], ["Ga", 0.3333, 1.0, 0.1757], ["Ga", 0.1667, 0.1667, 0.1757], ["Ga", 0.3333, 0.5, 0.1757], ["Ga", 0.5, 0.8333, 0.1757], ["Ga", 0.5, 0.3333, 0.1757], ["Ga", 0.6667, 0.6667, 0.1757], ["Ga", 0.8333, 1.0, 0.1757], ["Ga", 0.6667, 0.1667, 0.1757], ["Ga", 0.8333, 0.5, 0.1757], ["Ga", 0.0, 0.8333, 0.1757], ["Ga", 1.0, 0.3333, 0.1757], ["N", 0.0, 0.5, 0.1901], ["N", 0.1667, 0.8333, 0.1901], ["N", 0.0, 0.0, 0.1901], ["N", 0.1667, 0.3333, 0.1901], ["N", 0.3333, 0.6667, 0.1901], ["N", 0.3333, 0.1667, 0.1901], ["N", 0.5, 0.5, 0.1901], ["N", 0.6667, 0.8333, 0.1901], ["N", 0.5, 0.0, 0.1901], ["N", 0.6667, 0.3333, 0.1901], ["N", 0.8333, 0.6667, 0.1901], ["N", 0.8333, 0.1667, 0.1901], ["Ga", 0.0, 0.5, 0.2343], ["Ga", 0.1667, 0.8333, 0.2343], ["Ga", 0.0, 0.0, 0.2343], ["Ga", 0.1667, 0.3333, 0.2343], ["Ga", 0.3333, 0.6667, 0.2343], ["Ga", 0.3333, 0.1667, 0.2343], ["Ga", 0.5, 0.5, 0.2343], ["Ga", 0.6667, 0.8333, 0.2343], ["Ga", 0.5, 0.0, 0.2343], ["Ga", 0.6667, 0.3333, 0.2343], ["Ga", 0.8333, 0.6667, 0.2343], ["Ga", 0.8333, 0.1667, 0.2343], ["N", 0.1667, 0.6667, 0.2487], ["N", 0.3333, 1.0, 0.2487], ["N", 0.1667, 0.1667, 0.2487], ["N", 0.3333, 0.5, 0.2487], ["N", 0.5, 0.8333, 0.2487], ["N", 0.5, 0.3333, 0.2487], ["N", 0.6667, 0.6667, 0.2487], ["N", 0.8333, 1.0, 0.2487], ["N", 0.6667, 0.1667, 0.2487], ["N", 0.8333, 0.5, 0.2487], ["N", 0.0, 0.8333, 0.2487], ["N", 1.0, 0.3333, 0.2487], ["H", 0.3333, 1.0, 0.2717], ["H", 0.1667, 0.1667, 0.2717], ["H", 0.3333, 0.5, 0.2717], ["H", 0.5, 0.8333, 0.2717], ["H", 0.6667, 0.6667, 0.2717], ["H", 0.6667, 0.1667, 0.2717], ["H", 0.8333, 0.5, 0.2717], ["H", 0.0, 0.8333, 0.2717], ["H", 1.0, 0.3333, 0.2717], ["N", 0.6755, 0.8562, 0.9562], ["Hf", 0.6365, 0.8532, 0.8265], ["Hf", 0.0314, 0.6934, 0.7581], ["O", 0.183, 0.3667, 0.9568], ["Hf", 0.1611, 0.8286, 0.8756], ["O", 0.6129, 0.8468, 0.7804], ["Hf", 0.9798, 0.8469, 0.9374], ["N", 0.1675, 0.1995, 0.735], ["O", 0.8531, 0.1892, 0.6762], ["O", 0.4915, 0.2026, 0.8477], ["N", 0.8212, 0.8858, 0.8434], ["O", 0.9374, 0.4994, 0.7328], ["O", 0.9113, 0.9572, 0.9095], ["Al", 0.6617, 0.5029, 0.6951], ["Hf", 0.146, 0.5156, 0.9327], ["O", 0.4867, 0.6722, 0.8448], ["N", 0.4939, 0.46, 0.6773], ["N", 0.1689, 0.6636, 0.9002], ["Al", 0.8333, 0.5132, 0.945], ["N", 0.7847, 0.1505, 0.7925], ["O", 0.1892, 0.2119, 0.8996], ["Hf", 0.9906, 0.8919, 0.821], ["N", 0.1485, 0.506, 0.8499], ["Al", 0.6007, 0.0202, 0.8831], ["N", 0.6176, 0.0109, 0.8432], ["N", 0.8516, 0.9482, 0.7394], ["O", 0.765, 0.6449, 0.7229], ["O", 0.8109, 0.6406, 0.6702], ["O", 0.5393, 0.9298, 0.7338], ["Hf", 0.4927, 0.8265, 0.9425], ["O", 0.2439, 0.5166, 0.7383], ["O", 0.1798, 0.9928, 0.7889], ["Hf", 0.6386, 0.366, 0.8761], ["O", 0.7153, 0.343, 0.959], ["O", 0.6185, 0.1782, 0.8979], ["O", 0.637, 0.609, 0.7928], ["O", 0.4908, 0.105, 0.7858], ["Hf", 0.7844, 0.5335, 0.8104], ["O", 0.9729, 0.0022, 0.9621], ["Al", 0.8335, 0.0066, 0.9402], ["O", 0.3281, 0.1301, 0.677], ["N", 0.909, 0.7541, 0.7828], ["Al", 0.942, 0.1692, 0.8122], ["O", 0.1248, 0.8261, 0.6723], ["O", 0.2929, 0.7923, 0.8453], ["O", 0.2983, 0.4984, 0.9034], ["O", 0.967, 0.1684, 0.8524], ["O", 0.0147, 0.6935, 0.8425], ["O", 0.3735, 0.0711, 0.7373], ["Hf", 0.0088, 0.1617, 0.7004], ["O", 0.0137, 0.4884, 0.6753], ["Hf", 0.8373, 0.3361, 0.7012], ["Hf", 0.3255, 0.6643, 0.8737], ["Hf", 0.3895, 0.7267, 0.7573], ["N", 0.809, 0.4605, 0.9057], ["Hf", 0.1945, 0.5296, 0.695], ["O", 0.4848, 0.8476, 0.8975], ["O", 0.3186, 0.6628, 0.9595], ["N", 0.1624, 0.8813, 0.9567], ["O", 0.452, 0.9502, 0.6744], ["O", 0.8428, 0.6656, 0.9592], ["O", 0.4896, 0.4964, 0.9576], ["O", 0.4597, 0.3249, 0.8994], ["Hf", 0.7957, 0.2597, 0.9233], ["O", 0.6235, 0.4936, 0.8432], ["O", 0.9953, 0.0554, 0.7972], ["N", 0.9835, 0.5454, 0.7927], ["Hf", 0.5115, 0.8145, 0.695], ["Hf", 0.0552, 0.0038, 0.7561], ["O", 0.696, 0.2156, 0.7355], ["Hf", 0.6376, 0.1873, 0.8199], ["Al", 0.5575, 0.2366, 0.7534], ["Hf", 0.4571, 0.4935, 0.8212], ["O", 0.3245, 0.5939, 0.7938], ["O", 0.6707, 0.8498, 0.6718], ["Hf", 0.7118, 0.7324, 0.7558], ["O", 0.9917, 0.7712, 0.8989], ["N", 0.9936, 0.3616, 0.9028], ["Hf", 0.2887, 0.9365, 0.7018], ["O", 0.7642, 0.0594, 0.9015], ["N", 0.2962, 0.3348, 0.8451], ["Hf", 0.342, 0.0337, 0.94], ["N", 0.49, 0.9969, 0.9569], ["O", 0.7013, 0.367, 0.6775], ["N", 0.2469, 0.7864, 0.7753], ["N", 0.792, 0.3793, 0.8442], ["Hf", 0.1755, 0.6386, 0.8137], ["O", 0.9909, 0.5141, 0.9586], ["O", 0.842, 0.1623, 0.9571], ["Hf", 0.9674, 0.5009, 0.8731], ["Hf", 0.2117, 0.3606, 0.7664], ["Hf", 0.7313, 0.0416, 0.7523], ["Hf", 0.3433, 0.3584, 0.9321], ["Hf", 0.8824, 0.3578, 0.7706], ["O", 0.3574, 0.6504, 0.6697], ["Hf", 0.3106, 0.1805, 0.8673], ["O", 0.5294, 0.6927, 0.7304], ["O", 0.1474, 0.9891, 0.8515], ["O", 0.3777, 0.3788, 0.7834], ["Hf", 0.9432, 0.8134, 0.694], ["O", 0.3385, 0.1982, 0.9585], ["O", 0.3092, 0.0108, 0.896], ["Al", 0.32, 0.981, 0.7742], ["O", 0.5371, 0.3523, 0.7268], ["O", 0.2911, 0.7481, 0.7151], ["N", 0.6981, 0.3621, 0.7837], ["N", 0.9852, 0.9966, 0.6759], ["Al", 0.8694, 0.01, 0.8756], ["N", 0.0895, 0.8665, 0.7284], ["O", 0.052, 0.3292, 0.7926], ["Hf", 0.141, 0.3331, 0.8719], ["N", 0.1755, 0.338, 0.68], ["O", 0.9305, 0.2486, 0.7332], ["Hf", 0.3603, 0.2946, 0.7022]]}, "structure_after_r2scan": {"lattice_angstrom": [[9.567, 5.524, 0.0], [-9.567, 5.524, 0.0], [0.0, 0.0, 44.347]], "sites_fractional": [["Ga", 0.001, 0.4963, 0.6318], ["Ga", 0.1582, 0.8287, 0.6314], ["Ga", 0.9998, 0.9997, 0.6333], ["Ga", 0.1697, 0.3324, 0.6355], ["Ga", 0.3377, 0.6633, 0.6282], ["Ga", 0.3329, 0.1601, 0.6338], ["Ga", 0.4971, 0.4951, 0.6359], ["Ga", 0.6709, 0.8329, 0.6308], ["Ga", 0.4938, 0.9925, 0.6332], ["Ga", 0.6677, 0.3345, 0.6341], ["Ga", 0.8278, 0.6607, 0.6295], ["Ga", 0.8347, 0.1647, 0.633], ["N", 0.167, 0.6648, 0.6184], ["N", 0.3294, 0.9943, 0.6183], ["N", 0.1697, 0.1663, 0.6193], ["N", 0.3331, 0.4932, 0.6176], ["N", 0.5022, 0.8334, 0.617], ["N", 0.5, 0.3276, 0.6192], ["N", 0.6604, 0.6609, 0.6176], ["N", 0.8353, 0.0019, 0.6174], ["N", 0.6641, 0.1636, 0.6208], ["N", 0.8346, 0.4952, 0.6177], ["N", 0.9945, 0.8308, 0.617], ["N", 0.0022, 0.3305, 0.6184], ["Ga", 0.1662, 0.6665, 0.5739], ["Ga", 0.3331, 0.0001, 0.5743], ["Ga", 0.1674, 0.1673, 0.5751], ["Ga", 0.3334, 0.4973, 0.5742], ["Ga", 0.501, 0.8343, 0.5735], ["Ga", 0.5, 0.3328, 0.5751], ["Ga", 0.6645, 0.6652, 0.574], ["Ga", 0.8341, 0.0007, 0.574], ["Ga", 0.6664, 0.1666, 0.5752], ["Ga", 0.8333, 0.4988, 0.5738], ["Ga", 0.9991, 0.8338, 0.5736], ["Ga", 0.0011, 0.3327, 0.5745], ["N", 0.0, 0.5, 0.5597], ["N", 0.1667, 0.8333, 0.5597], ["N", 0.0, 0.0, 0.5597], ["N", 0.1667, 0.3333, 0.5597], ["N", 0.3333, 0.6667, 0.5597], ["N", 0.3333, 0.1667, 0.5597], ["N", 0.5, 0.5, 0.5597], ["N", 0.6667, 0.8333, 0.5597], ["N", 0.5, 0.0, 0.5597], ["N", 0.6667, 0.3333, 0.5597], ["N", 0.8333, 0.6667, 0.5597], ["N", 0.8333, 0.1667, 0.5597], ["Ga", 0.0, 0.5, 0.5156], ["Ga", 0.1667, 0.8333, 0.5156], ["Ga", 0.0, 0.0, 0.5156], ["Ga", 0.1667, 0.3333, 0.5156], ["Ga", 0.3333, 0.6667, 0.5156], ["Ga", 0.3333, 0.1667, 0.5156], ["Ga", 0.5, 0.5, 0.5156], ["Ga", 0.6667, 0.8333, 0.5156], ["Ga", 0.5, 0.0, 0.5156], ["Ga", 0.6667, 0.3333, 0.5156], ["Ga", 0.8333, 0.6667, 0.5156], ["Ga", 0.8333, 0.1667, 0.5156], ["N", 0.1667, 0.6667, 0.5011], ["N", 0.3333, 1.0, 0.5011], ["N", 0.1667, 0.1667, 0.5011], ["N", 0.3333, 0.5, 0.5011], ["N", 0.5, 0.8333, 0.5011], ["N", 0.5, 0.3333, 0.5011], ["N", 0.6667, 0.6667, 0.5011], ["N", 0.8333, 1.0, 0.5011], ["N", 0.6667, 0.1667, 0.5011], ["N", 0.8333, 0.5, 0.5011], ["N", 0.0, 0.8333, 0.5011], ["N", 1.0, 0.3333, 0.5011], ["Ga", 0.1667, 0.6667, 0.457], ["Ga", 0.3333, 1.0, 0.457], ["Ga", 0.1667, 0.1667, 0.457], ["Ga", 0.3333, 0.5, 0.457], ["Ga", 0.5, 0.8333, 0.457], ["Ga", 0.5, 0.3333, 0.457], ["Ga", 0.6667, 0.6667, 0.457], ["Ga", 0.8333, 1.0, 0.457], ["Ga", 0.6667, 0.1667, 0.457], ["Ga", 0.8333, 0.5, 0.457], ["Ga", 0.0, 0.8333, 0.457], ["Ga", 1.0, 0.3333, 0.457], ["N", 0.0, 0.5, 0.4426], ["N", 0.1667, 0.8333, 0.4426], ["N", 0.0, 0.0, 0.4426], ["N", 0.1667, 0.3333, 0.4426], ["N", 0.3333, 0.6667, 0.4426], ["N", 0.3333, 0.1667, 0.4426], ["N", 0.5, 0.5, 0.4426], ["N", 0.6667, 0.8333, 0.4426], ["N", 0.5, 0.0, 0.4426], ["N", 0.6667, 0.3333, 0.4426], ["N", 0.8333, 0.6667, 0.4426], ["N", 0.8333, 0.1667, 0.4426], ["Ga", 0.0, 0.5, 0.3984], ["Ga", 0.1667, 0.8333, 0.3984], ["Ga", 0.0, 0.0, 0.3984], ["Ga", 0.1667, 0.3333, 0.3984], ["Ga", 0.3333, 0.6667, 0.3984], ["Ga", 0.3333, 0.1667, 0.3984], ["Ga", 0.5, 0.5, 0.3984], ["Ga", 0.6667, 0.8333, 0.3984], ["Ga", 0.5, 0.0, 0.3984], ["Ga", 0.6667, 0.3333, 0.3984], ["Ga", 0.8333, 0.6667, 0.3984], ["Ga", 0.8333, 0.1667, 0.3984], ["N", 0.1667, 0.6667, 0.384], ["N", 0.3333, 1.0, 0.384], ["N", 0.1667, 0.1667, 0.384], ["N", 0.3333, 0.5, 0.384], ["N", 0.5, 0.8333, 0.384], ["N", 0.5, 0.3333, 0.384], ["N", 0.6667, 0.6667, 0.384], ["N", 0.8333, 1.0, 0.384], ["N", 0.6667, 0.1667, 0.384], ["N", 0.8333, 0.5, 0.384], ["N", 0.0, 0.8333, 0.384], ["N", 1.0, 0.3333, 0.384], ["H", 0.3333, 1.0, 0.361], ["H", 0.1667, 0.1667, 0.361], ["H", 0.3333, 0.5, 0.361], ["H", 0.5, 0.8333, 0.361], ["H", 0.6667, 0.6667, 0.361], ["H", 0.6667, 0.1667, 0.361], ["H", 0.8333, 0.5, 0.361], ["H", 0.0, 0.8333, 0.361], ["H", 1.0, 0.3333, 0.361], ["Ga", 0.0005, 0.5045, 0.0012], ["Ga", 0.1673, 0.842, 0.9979], ["Ga", 0.9991, 0.0044, 0.0024], ["Ga", 0.1692, 0.3384, 0.9987], ["Ga", 0.3311, 0.6659, 0.0022], ["Ga", 0.3355, 0.1752, 0.0015], ["Ga", 0.5028, 0.5047, 0.9985], ["Ga", 0.6718, 0.8383, 0.9982], ["Ga", 0.5014, 0.0022, 0.9996], ["Ga", 0.67, 0.3321, 0.9997], ["Ga", 0.8334, 0.6698, 0.0021], ["Ga", 0.8349, 0.1674, 0.9996], ["N", 0.1662, 0.6733, 0.0141], ["N", 0.3352, 0.0063, 0.0143], ["N", 0.1677, 0.1725, 0.0144], ["N", 0.335, 0.501, 0.0149], ["N", 0.5005, 0.8339, 0.0142], ["N", 0.5064, 0.3388, 0.014], ["N", 0.6673, 0.6701, 0.0141], ["N", 0.8327, 0.0037, 0.0158], ["N", 0.6689, 0.167, 0.0143], ["N", 0.8335, 0.5023, 0.0149], ["N", 0.0001, 0.8362, 0.0151], ["N", 0.0016, 0.3369, 0.0136], ["Ga", 0.1666, 0.6683, 0.0584], ["Ga", 0.3336, 0.0005, 0.0582], ["Ga", 0.1668, 0.1679, 0.0586], ["Ga", 0.3337, 0.4997, 0.0585], ["Ga", 0.5008, 0.8339, 0.0582], ["Ga", 0.5015, 0.3347, 0.0582], ["Ga", 0.6661, 0.6673, 0.0582], ["Ga", 0.8323, 0.0001, 0.0589], ["Ga", 0.6669, 0.1664, 0.0583], ["Ga", 0.833, 0.5001, 0.0588], ["Ga", 0.0005, 0.8337, 0.0587], ["Ga", 0.0003, 0.3333, 0.0581], ["N", 0.0, 0.5, 0.073], ["N", 0.1667, 0.8333, 0.073], ["N", 0.0, 0.0, 0.073], ["N", 0.1667, 0.3333, 0.073], ["N", 0.3333, 0.6667, 0.073], ["N", 0.3333, 0.1667, 0.073], ["N", 0.5, 0.5, 0.073], ["N", 0.6667, 0.8333, 0.073], ["N", 0.5, 0.0, 0.073], ["N", 0.6667, 0.3333, 0.073], ["N", 0.8333, 0.6667, 0.073], ["N", 0.8333, 0.1667, 0.073], ["Ga", 0.0, 0.5, 0.1171], ["Ga", 0.1667, 0.8333, 0.1171], ["Ga", 0.0, 0.0, 0.1171], ["Ga", 0.1667, 0.3333, 0.1171], ["Ga", 0.3333, 0.6667, 0.1171], ["Ga", 0.3333, 0.1667, 0.1171], ["Ga", 0.5, 0.5, 0.1171], ["Ga", 0.6667, 0.8333, 0.1171], ["Ga", 0.5, 0.0, 0.1171], ["Ga", 0.6667, 0.3333, 0.1171], ["Ga", 0.8333, 0.6667, 0.1171], ["Ga", 0.8333, 0.1667, 0.1171], ["N", 0.1667, 0.6667, 0.1316], ["N", 0.3333, 1.0, 0.1316], ["N", 0.1667, 0.1667, 0.1316], ["N", 0.3333, 0.5, 0.1316], ["N", 0.5, 0.8333, 0.1316], ["N", 0.5, 0.3333, 0.1316], ["N", 0.6667, 0.6667, 0.1316], ["N", 0.8333, 1.0, 0.1316], ["N", 0.6667, 0.1667, 0.1316], ["N", 0.8333, 0.5, 0.1316], ["N", 0.0, 0.8333, 0.1316], ["N", 1.0, 0.3333, 0.1316], ["Ga", 0.1667, 0.6667, 0.1757], ["Ga", 0.3333, 1.0, 0.1757], ["Ga", 0.1667, 0.1667, 0.1757], ["Ga", 0.3333, 0.5, 0.1757], ["Ga", 0.5, 0.8333, 0.1757], ["Ga", 0.5, 0.3333, 0.1757], ["Ga", 0.6667, 0.6667, 0.1757], ["Ga", 0.8333, 1.0, 0.1757], ["Ga", 0.6667, 0.1667, 0.1757], ["Ga", 0.8333, 0.5, 0.1757], ["Ga", 0.0, 0.8333, 0.1757], ["Ga", 1.0, 0.3333, 0.1757], ["N", 0.0, 0.5, 0.1901], ["N", 0.1667, 0.8333, 0.1901], ["N", 0.0, 0.0, 0.1901], ["N", 0.1667, 0.3333, 0.1901], ["N", 0.3333, 0.6667, 0.1901], ["N", 0.3333, 0.1667, 0.1901], ["N", 0.5, 0.5, 0.1901], ["N", 0.6667, 0.8333, 0.1901], ["N", 0.5, 0.0, 0.1901], ["N", 0.6667, 0.3333, 0.1901], ["N", 0.8333, 0.6667, 0.1901], ["N", 0.8333, 0.1667, 0.1901], ["Ga", 0.0, 0.5, 0.2343], ["Ga", 0.1667, 0.8333, 0.2343], ["Ga", 0.0, 0.0, 0.2343], ["Ga", 0.1667, 0.3333, 0.2343], ["Ga", 0.3333, 0.6667, 0.2343], ["Ga", 0.3333, 0.1667, 0.2343], ["Ga", 0.5, 0.5, 0.2343], ["Ga", 0.6667, 0.8333, 0.2343], ["Ga", 0.5, 0.0, 0.2343], ["Ga", 0.6667, 0.3333, 0.2343], ["Ga", 0.8333, 0.6667, 0.2343], ["Ga", 0.8333, 0.1667, 0.2343], ["N", 0.1667, 0.6667, 0.2487], ["N", 0.3333, 1.0, 0.2487], ["N", 0.1667, 0.1667, 0.2487], ["N", 0.3333, 0.5, 0.2487], ["N", 0.5, 0.8333, 0.2487], ["N", 0.5, 0.3333, 0.2487], ["N", 0.6667, 0.6667, 0.2487], ["N", 0.8333, 1.0, 0.2487], ["N", 0.6667, 0.1667, 0.2487], ["N", 0.8333, 0.5, 0.2487], ["N", 0.0, 0.8333, 0.2487], ["N", 1.0, 0.3333, 0.2487], ["H", 0.3333, 1.0, 0.2717], ["H", 0.1667, 0.1667, 0.2717], ["H", 0.3333, 0.5, 0.2717], ["H", 0.5, 0.8333, 0.2717], ["H", 0.6667, 0.6667, 0.2717], ["H", 0.6667, 0.1667, 0.2717], ["H", 0.8333, 0.5, 0.2717], ["H", 0.0, 0.8333, 0.2717], ["H", 1.0, 0.3333, 0.2717], ["N", 0.6738, 0.8554, 0.956], ["Hf", 0.6412, 0.8516, 0.8258], ["Hf", 0.0366, 0.692, 0.7578], ["O", 0.1865, 0.363, 0.957], ["Hf", 0.1653, 0.8218, 0.8754], ["O", 0.62, 0.8438, 0.7798], ["Hf", 0.9805, 0.8435, 0.9364], ["N", 0.1737, 0.2063, 0.7347], ["O", 0.8552, 0.1897, 0.6754], ["O", 0.4941, 0.198, 0.8477], ["N", 0.8257, 0.8843, 0.8426], ["O", 0.9508, 0.4959, 0.7318], ["O", 0.9124, 0.9538, 0.9088], ["Al", 0.6632, 0.5029, 0.6952], ["Hf", 0.1493, 0.5117, 0.9323], ["O", 0.4925, 0.6706, 0.8442], ["N", 0.4958, 0.461, 0.6772], ["N", 0.1783, 0.6626, 0.9007], ["Al", 0.8366, 0.5109, 0.9442], ["N", 0.7873, 0.1468, 0.7918], ["O", 0.1928, 0.2061, 0.8997], ["Hf", 0.9962, 0.8967, 0.8199], ["N", 0.1559, 0.5015, 0.8497], ["Al", 0.6047, 0.0182, 0.8828], ["N", 0.6247, 0.0092, 0.843], ["N", 0.8593, 0.942, 0.7378], ["O", 0.7662, 0.6374, 0.7238], ["O", 0.8105, 0.6453, 0.6706], ["O", 0.5461, 0.9304, 0.7333], ["Hf", 0.4916, 0.8234, 0.9419], ["O", 0.2522, 0.5149, 0.7376], ["O", 0.1835, 0.9913, 0.7884], ["Hf", 0.6401, 0.362, 0.8764], ["O", 0.7177, 0.3425, 0.9589], ["O", 0.6216, 0.1747, 0.8978], ["O", 0.6402, 0.6037, 0.7929], ["O", 0.4932, 0.1045, 0.7856], ["Hf", 0.7866, 0.5323, 0.8102], ["O", 0.9707, 0.9968, 0.9618], ["Al", 0.8342, 0.0037, 0.9396], ["O", 0.3299, 0.1316, 0.6769], ["N", 0.9121, 0.7505, 0.7834], ["Al", 0.9452, 0.1688, 0.8116], ["O", 0.1243, 0.8276, 0.6725], ["O", 0.2983, 0.7875, 0.8452], ["O", 0.3038, 0.4955, 0.9037], ["O", 0.9703, 0.1662, 0.8518], ["O", 0.0226, 0.6776, 0.8432], ["O", 0.3724, 0.0684, 0.7371], ["Hf", 0.0123, 0.1644, 0.6999], ["O", 0.0137, 0.4869, 0.6746], ["Hf", 0.8369, 0.3333, 0.701], ["Hf", 0.3315, 0.6597, 0.8734], ["Hf", 0.3941, 0.7237, 0.7573], ["N", 0.8133, 0.4565, 0.9052], ["Hf", 0.1936, 0.5325, 0.6957], ["O", 0.4899, 0.8458, 0.8971], ["O", 0.3211, 0.6608, 0.9599], ["N", 0.1642, 0.8823, 0.9563], ["O", 0.453, 0.9478, 0.6743], ["O", 0.8465, 0.6633, 0.9589], ["O", 0.4931, 0.4946, 0.9575], ["O", 0.4623, 0.3172, 0.9002], ["Hf", 0.7998, 0.2569, 0.9231], ["O", 0.6273, 0.4905, 0.8438], ["O", 0.0013, 0.0579, 0.7962], ["N", 0.9861, 0.5435, 0.7918], ["Hf", 0.5138, 0.8117, 0.6953], ["Hf", 0.0667, 0.0107, 0.7551], ["O", 0.6973, 0.2175, 0.7353], ["Hf", 0.6398, 0.1844, 0.8199], ["Al", 0.56, 0.2375, 0.7537], ["Hf", 0.4619, 0.4887, 0.8217], ["O", 0.3275, 0.5856, 0.7929], ["O", 0.6723, 0.8487, 0.6717], ["Hf", 0.7173, 0.7298, 0.7564], ["O", 0.9952, 0.7667, 0.8985], ["N", 0.9981, 0.3572, 0.9028], ["Hf", 0.289, 0.9346, 0.7017], ["O", 0.7685, 0.0583, 0.9014], ["N", 0.301, 0.3295, 0.8454], ["Hf", 0.3437, 0.0337, 0.9395], ["N", 0.4876, 0.9926, 0.9569], ["O", 0.7039, 0.3682, 0.6771], ["N", 0.2513, 0.7836, 0.7754], ["N", 0.7936, 0.373, 0.8439], ["Hf", 0.1753, 0.6327, 0.814], ["O", 0.9935, 0.5109, 0.9584], ["O", 0.8429, 0.1591, 0.9573], ["Hf", 0.9685, 0.4942, 0.872], ["Hf", 0.2217, 0.3664, 0.7677], ["Hf", 0.7388, 0.0414, 0.7514], ["Hf", 0.3472, 0.3567, 0.9317], ["Hf", 0.8842, 0.3556, 0.7703], ["O", 0.3555, 0.6494, 0.6699], ["Hf", 0.3127, 0.1732, 0.8672], ["O", 0.5339, 0.6913, 0.73], ["O", 0.1511, 0.9823, 0.8508], ["O", 0.3829, 0.3713, 0.7841], ["Hf", 0.9386, 0.8174, 0.6954], ["O", 0.3407, 0.1967, 0.959], ["O", 0.3118, 0.0047, 0.8959], ["Al", 0.3238, 0.9785, 0.7741], ["O", 0.5385, 0.3508, 0.7265], ["O", 0.2937, 0.7481, 0.7154], ["N", 0.7015, 0.3609, 0.7837], ["N", 0.9885, 0.9997, 0.6755], ["Al", 0.8713, 0.0078, 0.8749], ["N", 0.0911, 0.865, 0.7282], ["O", 0.0555, 0.3292, 0.7922], ["Hf", 0.1442, 0.3275, 0.8719], ["N", 0.177, 0.3407, 0.6798], ["O", 0.9229, 0.2361, 0.7325], ["Hf", 0.3625, 0.2953, 0.7025]]}, "definitions": "The barrier for holes is the channel's valence edge less the insulator's, and that for electrons is the insulator's conduction edge less the channel's. By our own rule, the glass's valence edge passes over one filled level for every 20 anions, which in oxides usually puts it 0.2 to 0.7 eV under the highest, and with nitrogen can put it further. Its conduction edge passes over up to as many empty levels that are spread over fewer than ten atoms.", "run_times": ["r²SCAN and HSE06 on the channel's crystal (4 atoms): 11 s on 16 vCPUs (Intel Xeon).", "melt, quench and vibrations of the glass with PET-MAD, 6 runs (106 atoms): 945 to 2,847 s each on 4 vCPUs (AMD EPYC, Intel Xeon).", "r²SCAN relaxation of the glass in the DFT code, 6 runs (106 atoms): 215 to 670 s each on 16 vCPUs (AMD EPYC, Intel Xeon).", "levels of the glass in the DFT code, once with HSE06 and twice with dielectric-dependent PBE0, 6 runs (106 atoms): 436 to 1,176 s each on 16 vCPUs (AMD EPYC, Intel Xeon).", "melt and quench of the insulator on the channel with PET-MAD, 10 runs (282 atoms): 505 to 1,475 s each on 16 vCPUs (AMD EPYC, Intel Xeon).", "r²SCAN relaxation of the stack in the DFT code, 10 runs (372 atoms): 505 to 1,311 s each on 16 vCPUs (Intel Xeon)."]}